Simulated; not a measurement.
{"formula": "Ca3Au3Ga", "space_group": "C2/m", "property": "orbital make-up of the electronic states", "method": {"name": "r²SCAN, with Löwdin's projections of the states", "program": "our DFT code", "known_error": "In our tests on 61 crystals, our DFT code and VASP agreed within 0.05 eV on a centre and 1 point on a share nine times in ten, but another choice of orbitals often changes a share by 10 to 60% of itself, and typically moves a centre by 0.1 eV, or by 0.3 for an early metal's d and 0.7 for a metal's p."}, "notes": ["Our DFT code projects the states on free atoms' orbitals, made orthogonal by Löwdin's method, and our own script averages over energy, so counts and shares are approximate.", "A shell's centre is the mean energy of the middle 80% of its filled states, over all its element's atoms, and its marks are the means around their 10% and 90% points. Its count includes its share of the bonds, so a formally empty shell has one too.", "Energies are from the Fermi level, and states are counted down to −12 eV, or −17 for Ga 4s and Ga 4p. A shell may have gaps between its marks, so its centre is a mean and needn't be a level. Weight in a distant band can pull a mark far out, and the centre too.", "Densities of states are of both spins, and are converged to about 5%, except beside narrow peaks and in dips. Those at the Fermi level are averaged over about 0.1 eV, so beside a steep edge they take in its tail.", "The rest of the states lies in shells that aren't named, such as most elements' outer s, or in no orbital, as between the atoms. Most metals' empty p shells aren't projected on, so their neighbours' counts and shares take in part of that weight.", "The empty d shell of Ca is projected on for the shares, and not for the counts.", "The d shell of Ca is wide enough to take in part of the neighbours' states, so its weight at the Fermi level can be too high.", "These states are calculated without spin–orbit coupling, which would split Au 5d."], "caution": "The crystal's structure or ground state is in some doubt; see the notes after the results.", "structure": {"cell": {"a": 11.048, "b": 4.293, "c": 15.012, "beta": 109.81}, "sites": [["Ca", "4i", 0.0251, 0, 0.386], ["Ca", "4i", 0.1059, 0, 0.9218], ["Ca", "4i", 0.2436, 0, 0.2314], ["Au", "4i", 0.3621, 0, 0.4538], ["Au", "4i", 0.3844, 0, 0.9218], ["Au", "4i", 0.4699, 0, 0.7626], ["Ga", "4i", 0.2652, 0, 0.6015]], "relaxed_in": "r²SCAN", "starting_structure": "a calculated one from the Alexandria database"}, "values": {"filled_shells": {"Au 5d": {"electrons_per_atom": 9.8, "centre_eV": -4.88, "lower_mark_eV": -5.7, "upper_mark_eV": -3.9}, "Ga 4s": {"electrons_per_atom": 1.6, "centre_eV": -6.19, "lower_mark_eV": -8.7, "upper_mark_eV": -1.7}, "Ga 4p": {"electrons_per_atom": 2.8, "centre_eV": -2.71, "lower_mark_eV": -5.9, "upper_mark_eV": -0.2}}, "states_at_the_fermi_level_per_eV_per_atom": 0.54, "mean_states_per_eV_per_atom_in_ranges_from_the_fermi_level": {"−1.5 to 0 eV": 0.37, "−0.3 to 0 eV": 0.53, "0 to 0.3 eV": 0.55, "0 to 1.5 eV": 0.58}, "shares_at_the_fermi_level_percent": {"Ca 3d": 35, "Ga 4p": 24, "Au 5d": 5, "Ga 4s": 2, "the rest": 34}, "states_at_the_fermi_level_per_eV_per_atom_of_its_element": {"Ca 3d": 0.44, "Au 5d": 0.066, "Ga 4s": 0.058, "Ga 4p": 0.93}}, "ground_state": {"method": "r²SCAN", "program": "our DFT code", "energy_above_hull_meV_per_atom": 42, "magnetic_order": "none"}, "notes_on_the_results": {"notes": ["Within 1.5 eV of the Fermi level the density of states, per eV and atom and averaged over about 0.1 eV, is highest (0.63) at +0.80 eV. Within 1.5 eV of the Fermi level it is lowest (0.26) at −1.40 eV.", "The remaining notes are on the crystal's structure and ground state.", "Another structure of this formula, one built by analogy with a form of Ca₃Au₃In, in space group Pnma, lies 9 meV per atom below the crystal."]}, "run_times": {"this_property": ["Our DFT code, r²SCAN single point with density of states, 2 runs (14 atoms, 9×9×9 k-mesh, 17×17×17 k-mesh for the density of states): 3.2 to 3.9 min each on 16 vCPUs (AMD EPYC).", "Of these, the runs added for the analysis of the shells (methods run: r²SCAN) used 62 vCPU-minutes.", "Of these, the runs added for the analysis of the Fermi level (methods run: r²SCAN) used 51 vCPU-minutes.", "A calculation may also rest on runs that weren't added for it."]}}